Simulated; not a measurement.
{"formula": "Mn4Ta2O9", "space_group": "P-3c1", "property": "altermagnetism and spin splitting", "method": {"name": "r²SCAN+U (U = 1.7 eV on Mn)", "program": "dft", "known_error": "Its classing of a given order agreed with a second analysis for all 137 antiferromagnets in our tests, so it is as sure as the calculated order and structure."}, "notes": ["The values leave out spin–orbit coupling.", "The remaining notes are on the crystal's structure and ground state.", "In our tests on oxides of divalent Mn or Ni, the gap in r²SCAN with a U was mostly too narrow, by up to 1.8 eV.", "r²SCAN+U can choose the wrong magnetic order, or give one to a crystal that really has none."], "values": {"is_altermagnet": false, "largest_spin_moment_within_a_sphere_μB": 4.22, "best_other_order_less_best_altermagnet_meV_per_magnetic_atom": -3.6}, "measured": ["Measured: ordered moment 4.8 μB (trigonal corundum-derived, for Mn, 1 K, powder neutron diffraction)."], "structure": {"cell": {"a": 5.324, "c": 14.351}, "sites": [["Mn", "4d", "1/3", "2/3", 0.0185], ["Mn", "4d", "1/3", "2/3", 0.3036], ["Ta", "4c", 0, 0, 0.1432], ["O", "6f", 0.2769, 0, 0.25], ["O", "12g", 0.0274, 0.3353, 0.9139]], "relaxed_in": "r²SCAN+U (U = 1.7 eV on Mn)", "starting_structure": "a calculated one from the Materials Project"}, "ground_state": {"method": "r²SCAN+U", "program": "dft", "energy_above_hull_meV_per_atom": 0, "magnetic_order": "antiferromagnetic"}, "notes_on_the_results": {"notes": ["In the calculated order, spins are parallel out to 3.08 Å, and opposed in all of the Mn1–Mn1 pairs at 3.12 Å and in all of the Mn2–Mn2 pairs at 3.44 Å. An element's sites are numbered as they come in the structure. The real crystal's pattern can be another.", "It isn't an altermagnet, since an inversion takes one spin's atoms to the other's, which makes the two spins' bands the same at every k-point. Of the orders that were searched, the best altermagnet lies 3.6 meV per Mn higher. That compares the best order of each sort on the structure and k-points of the search's rougher runs, and so leaves out what each gains by relaxing."]}}